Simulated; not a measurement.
{"formula": "MgCdTe2", "space_group": "Pmc2_1", "property": "point defect", "of": {"defect": "Te on Cd's site"}, "method": {"name": "HSE06 supercell at one k-point, with the atoms held where r²SCAN+rVV10 left them after a search in PBEsol, and corrected for its size", "program": "VASP 6.6.1, with our DFT code for the band gap and the permittivities, and pydefect 0.10.1 for the correction", "known_error": "This sort of defect wasn't checked systematically, but donors' levels deeper than 0.1 eV were 0.3 eV from measured ones on average, and anion vacancies' 0.5 eV."}, "notes": ["Charges from +4 to −2 were calculated, in a supercell of 48 atoms whose images lie 10.9 Å apart. There, at one mean-value k-point, away from Γ, VASP relaxed 27 defect structures with PBEsol, and then, with r²SCAN+rVV10, the best at each charge that the defect held. A relaxation stops, often at its first step in the second functional, once it is predicted to gain under 4 meV more in the first or 8 meV in the second, and that gain is counted. One that runs out of steps may have up to 50 meV left. The size correction (after Kumagai and Oba) uses a static permittivity of 8.3 to 8.8 by axis.", "The remaining notes are on the crystal's structure and ground state.", "The gap in r²SCAN+rVV10 is typically 20 to 30% too narrow, by our tests.", "With spin–orbit coupling a gap in r²SCAN+rVV10 is usually too narrow, so it needn't be nearer the real one than the gap without."], "caution": "Some of these results are doubtful; see the notes after them.", "values": {"host_band_gap_eV": 2.42, "stable_charges": [2, 1, 0, -2], "transition_levels": [{"charges": "+2/+1", "above_valence_band_eV": 0.3, "below_conduction_band_eV": 2.12}, {"charges": "+1/0", "above_valence_band_eV": 0.57, "below_conduction_band_eV": 1.85}, {"charges": "0/-2", "above_valence_band_eV": 1.64, "below_conduction_band_eV": 0.77}]}, "structure": {"cell": {"a": 4.588, "b": 7.908, "c": 7.498}, "sites": [["Mg", "2a", 0, 0.1665, 0], ["Cd", "2b", 0.5, 0.3332, 0.4986], ["Te", "2a", 0, 0.1639, 0.6283], ["Te", "2b", 0.5, 0.3293, 0.1211]], "relaxed_in": "r²SCAN+rVV10", "starting_structure": "a calculated one from the Alexandria database"}, "ground_state": {"method": "r²SCAN+rVV10", "program": "our DFT code", "energy_above_hull_meV_per_atom": 4, "magnetic_order": "none"}, "notes_on_the_results": {"notes": ["VASP then ran HSE06 on five of the defect's structures and on the perfect cell, with the atoms held. Those are the states that were stable in r²SCAN or might become so, and the hybrid hasn't tested any other charge. The valence-band top is the perfect cell's highest level, moved by r²SCAN's step from its k-point to the true top, and the gap of 2.4 eV is HSE06's by our DFT code. These values leave out spin–orbit coupling, which narrows the ground state's gap by 0.25 eV.", "As the Fermi level rises through the gap, the defect's charge goes from +2 to +1, then 0, then −2. (+2/+1) lies 0.30 eV above the valence-band top and 2.12 eV below the conduction-band bottom. (+1/0) lies 0.57 eV above the valence-band top and 1.85 eV below the conduction-band bottom. (0/−2) lies 1.64 eV above the valence-band top and 0.77 eV below the conduction-band bottom. It takes more than one electron at once (negative U), and there the charge −1 lies 0.14 eV higher.", "Counting from the valence-band top, the study from r²SCAN+rVV10's energies, in the same gap, has (+2/+1) at 0.29 eV; (+1/0) at 0.60 eV; (0/−2) at 1.58 eV.", "At a charge of +2, it has 4 Te at 2.96 Å, where Cd had 4 Te at 2.83 Å. At a charge of +1, with one unpaired electron and 87% of the atoms' spin on two Te, it has 4 Te at 2.93 to 3.39 Å, where Cd had 4 Te at 2.83 Å, and lies 0.6 Å off the site. At a charge of 0, it has 3 Te at 2.94 Å, where Cd had 4 Te at 2.83 Å (of which 1 Te is now 3.75 Å away), and lies 1.1 Å off the site. At a charge of −2, it has 2 Mg at 2.85 to 2.88 Å and 2 Te at 2.92 to 3.04 Å, where Cd had 4 Te at 2.83 Å (of which 2 Te are now 3.96 to 4.01 Å away), and lies 2.0 Å off the site, and one Te atom has moved 1.5 Å away from the defect's site.", "That near the valence-band top, and at so high a charge, (+2/+1) may not lie in the gap at all, given the error of the correction for the cell's size.", "At a charge of −2 it has moved so far that it is really an interstitial beside a vacancy. Places off the site weren't searched at a charge of +4, and so small an ion may lie lower at one. Only the nearest neighbours are listed, so longer bonds may be left out.", "HSE06 often makes so wide a gap too narrow, by a few tenths of an eV or, in the widest, by over 2 eV, so levels may lie further from one edge or both than is given, and one just inside the true gap may be missed.", "Another form of this crystal is 1 meV per atom lower, so this one may be unstable to a distortion that this supercell can't hold."]}, "run_times": {"this_property": ["Our DFT code, r²SCAN single point, 2 runs (8 atoms): 8 s (45 k-points) and 16 s (144 k-points) on 4 vCPUs (AMD EPYC).", "Our DFT code, r²SCAN single point with band energies, 3 runs (8 atoms): from 9 s (45 k-points, bands at 4 k-points) to 16 s (45 k-points, bands at 48 k-points) on 4 vCPUs (AMD EPYC), summing to 37 s.", "Our DFT code, HSE06 single point with band energies (8 atoms, 45 k-points, bands at 2 k-points): 67 s on 16 vCPUs (AMD EPYC).", "Our DFT code, r²SCAN DFPT Γ-point phonons, permittivity and Born charges with their ground state (8 atoms, 54 k-points, 128-point k-mesh for the density and further k-points of its own for the field's response): 78 s on 16 vCPUs (AMD EPYC).", "pydefect, finite-size charge corrections, 29 runs: 2 to 3 s each on 4 vCPUs, summing to 61 s.", "Its runs, timed or not, include those on the perfect crystal, and the semilocal search for the defect's structures."]}}